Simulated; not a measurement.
{"formula": "Ba3Al2SnSi", "space_group": "Imm2", "property": "orbital make-up of the electronic states", "method": {"name": "r²SCAN, with Löwdin's projections of the states", "program": "our DFT code", "known_error": "In our tests on 61 crystals, our DFT code and VASP agreed within 0.05 eV on a centre and 1 point on a share nine times in ten, but another choice of orbitals often changes a share by 10 to 60% of itself, and typically moves a centre by 0.1 eV, or by 0.3 for an early metal's d and 0.7 for a metal's p."}, "notes": ["Our DFT code projects the states on free atoms' orbitals, made orthogonal by Löwdin's method, and our own script averages over energy, so counts and shares are approximate.", "A shell's centre is the mean energy of the middle 80% of its filled states, over all its element's atoms, and its marks are the means around their 10% and 90% points. Its count includes its share of the bonds, so a formally empty shell has one too.", "Energies are from the Fermi level, and states are counted down to −17 eV. A shell may have gaps between its marks, so its centre is a mean and needn't be a level. Weight in a distant band can pull a mark far out, and the centre too.", "Densities of states are of both spins, and are converged to about 5%, except beside narrow peaks and in dips. Those at the Fermi level are averaged over about 0.1 eV, so beside a steep edge they take in its tail.", "The rest of the states lies in shells that aren't named, such as most elements' outer s, or in no orbital, as between the atoms. Most metals' empty p shells aren't projected on, so their neighbours' counts and shares take in part of that weight.", "The empty d shell of Ba is projected on for the shares, and not for the counts.", "The d shell of Ba is wide enough to take in part of the neighbours' states, so its weight at the Fermi level can be too high.", "These states are calculated without spin–orbit coupling, which would split Ba 5p and Sn 5p."], "structure": {"cell": {"a": 4.46, "b": 5.221, "c": 20.36}, "sites": [["Ba", "2a", 0, 0, 0], ["Ba", "2a", 0, 0, 0.367], ["Ba", "2b", 0, 0.5, 0.6773], ["Al", "2b", 0, 0.5, 0.1134], ["Al", "2b", 0, 0.5, 0.2396], ["Sn", "2a", 0, 0, 0.8161], ["Si", "2a", 0, 0, 0.5476]], "relaxed_in": "r²SCAN", "starting_structure": "a calculated one from the Open Quantum Materials Database"}, "values": {"filled_shells": {"Ba 5p": {"electrons_per_atom": 6.0, "centre_eV": -14.03, "lower_mark_eV": -14.4, "upper_mark_eV": -13.6}, "Al 3p": {"electrons_per_atom": 2.6, "centre_eV": -2.4, "lower_mark_eV": -7.8, "upper_mark_eV": -0.4}, "Sn 5s": {"electrons_per_atom": 1.5, "centre_eV": -7.2, "lower_mark_eV": -8.1, "upper_mark_eV": -3.9}, "Sn 5p": {"electrons_per_atom": 3.7, "centre_eV": -1.75, "lower_mark_eV": -4.5, "upper_mark_eV": -0.7}, "Si 3p": {"electrons_per_atom": 3.7, "centre_eV": -1.74, "lower_mark_eV": -4.2, "upper_mark_eV": -0.7}}, "states_at_the_fermi_level_per_eV_per_atom": 0.36, "mean_states_per_eV_per_atom_in_ranges_from_the_fermi_level": {"−1.5 to 0 eV": 0.65, "−0.3 to 0 eV": 0.32, "0 to 0.3 eV": 0.33, "0 to 1.5 eV": 0.57}, "shares_at_the_fermi_level_percent": {"Ba 5d": 61, "Al 3p": 20, "Si 3p": 6, "Sn 5p": 5, "the rest": 8}, "states_at_the_fermi_level_per_eV_per_atom_of_its_element": {"Ba 5d": 0.52, "Al 3p": 0.25, "Sn 5s": 0.006, "Sn 5p": 0.14, "Si 3p": 0.14}}, "ground_state": {"method": "r²SCAN", "program": "our DFT code", "energy_above_hull_meV_per_atom": 23, "magnetic_order": "none"}, "notes_on_the_results": {"notes": ["Within 1.5 eV of the Fermi level the density of states, per eV and atom and averaged over about 0.1 eV, is highest (1.02) at −1.25 eV. It stays above half of that from −2.18 to −0.63 eV, which reaches beyond those 1.5 eV. Within 1.5 eV of the Fermi level it is lowest (0.30) at −0.20 eV."]}, "run_times": {"this_property": ["Our DFT code, r²SCAN single point with density of states, 2 runs (7 atoms, 8×8×8 k-mesh, 15×15×15 k-mesh for the density of states): 69 s each on 16 vCPUs (AMD EPYC).", "Of these, the runs added for the analysis of the shells (methods run: r²SCAN) used 18 vCPU-minutes.", "Of these, the runs added for the analysis of the Fermi level (methods run: r²SCAN) used 18 vCPU-minutes.", "A calculation may also rest on runs that weren't added for it."]}}